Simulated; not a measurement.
{"formula": "Ca5CuIn4", "space_group": "P4/mmm", "property": "plasma frequency and Fermi velocity", "method": {"name": "r²SCAN", "program": "The DFT code and BoltzTraP2 26.3.1", "known_error": "In our tests on 28 metals, its plasma frequencies missed the measured ones by 13% in the median and were mostly too high, most of all in the magnets Fe and FeSn, at 1.7 and 2.6 times the measured."}, "notes": ["BoltzTraP2 interpolated the bands from 9072 irreducible k-points. The sums over the Fermi surface are at 300 K, without spin–orbit coupling. The plasma frequency is Drude's, unscreened. All electrons are taken to have one mean free path λ, which isn't calculated. Correlations that make electrons heavier are left out."], "structure": {"cell": {"a": 3.766, "c": 19.118}, "sites": [["Ca", "1a", 0, 0, 0], ["Ca", "2g", 0, 0, 0.2052], ["Ca", "2g", 0, 0, 0.4113], ["Cu", "1d", 0.5, 0.5, 0.5], ["In", "2h", 0.5, 0.5, 0.1035], ["In", "2h", 0.5, 0.5, 0.3075]], "relaxed_in": "r²SCAN", "starting_structure": "a calculated one from the Alexandria database"}, "values": {"plasma_frequency_eV": 5.69, "rms_fermi_velocity_1e5_m_per_s": 8.19, "resistivity_times_mean_free_path_1e-16_ohm_m2": 13.4, "lowest_plasma_frequency_eV": 5.23, "highest_plasma_frequency_eV": 5.91, "resistivity_times_mean_free_path_along_best_axis_1e-16_ohm_m2": 12.3, "resistivity_times_mean_free_path_along_worst_axis_1e-16_ohm_m2": 16.3}, "ground_state": {"method": "r²SCAN", "program": "dft", "energy_above_hull_meV_per_atom": 54, "magnetic_order": "none"}, "notes_on_the_results": {"notes": ["The plasma frequency is 5.91 eV in the ab plane and 5.23 along c, with a root mean square of 5.69. On their own k-mesh, these sums have 0.50 states per eV and atom at the Fermi level.", "The resistivity times λ is 12.3 × 10⁻¹⁶ Ω m² in the ab plane and 16.3 along c, with a harmonic mean of 13.4."]}, "run_times": {"this_property": ["r²SCAN single point with band energies (10 atoms, 162 k-points, bands at 44 k-points): 25 s on 4 vCPUs (AMD EPYC).", "r²SCAN single point with band energies, 17 runs (10 atoms, 162 k-points): from 12 s (bands at 100 k-points) to 67 s (bands at 1,815 k-points) on 16 vCPUs (AMD EPYC), summing to 10 min.", "BoltzTraP2, band interpolation and Boltzmann transport, 5 runs (10 atoms, 10 bands): from 17 s (44 irreducible k-points) to 28 s (1,296 irreducible k-points) on 4 vCPUs (AMD EPYC), summing to 1.7 min.", "BoltzTraP2, band interpolation and Boltzmann transport, 2 runs (10 atoms, 10 bands): 71 s (3,474 irreducible k-points) and 9.3 min (9,072 irreducible k-points) on 32 vCPUs (AMD EPYC).", "Together these used 8.5 vCPU-hours."]}}